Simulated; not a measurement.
{"formula": "C14H8Cl2O2", "space_group": "P2/c", "property": "Bader charges", "method": {"name": "r²SCAN+rVV10, with Bader's analysis of the density", "program": "our DFT code", "known_error": "In our tests on over 100 crystals, our DFT code's and VASP's mean charges of an element differed by 0.01 e in the median, and by about 0.3 e at most, in perchlorates, where our DFT code's match a calculation with all the electrons."}, "notes": ["Sites are numbered by element in the order of the structure's list, and are given only where an element's atoms differ by 0.05 e or more.", "A Bader charge is not an oxidation state: in a salt it's usually smaller, and in an alloy it also counts how the atoms share the space.", "Our own script averages the atoms' charges, and gives any maximum of the density on a bond between two like atoms of a non-metal or metalloid to those atoms.", "The remaining notes are on the crystal's structure and ground state.", "In a crystal of molecules, the gap in r²SCAN+rVV10 was typically 35 to 45% narrower than by G₀W₀ in our tests."], "values": {"mean_charges_e": {"C": 0.15, "H": 0.1, "O": -1.16, "Cl": -0.25}, "charges_of_unlike_sites_e": {"C1": 0.02, "C2": -0.02, "C3": 0.99, "C4": -0.02, "C5": 0.02, "C6": -0.01, "C7": 0.03}, "mean_basin_volumes_Å3": {"C": 9.8, "H": 5.9, "O": 16.8, "Cl": 30.7}}, "structure": {"cell": {"a": 5.894, "b": 3.744, "c": 25.95, "beta": 101.97}, "sites": [["C", "4g", 0.0141, 0.1114, 0.4164], ["C", "4g", 0.0233, 0.0536, 0.1778], ["C", "4g", 0.0745, 0.0769, 0.7781], ["C", "4g", 0.1038, -0.0046, 0.8737], ["C", "4g", 0.2052, 0.2676, 0.0929], ["C", "4g", 0.2405, 0.2191, 0.1858], ["C", "4g", 0.333, 0.3255, 0.1434], ["H", "4g", 0.1103, 0.0725, 0.4563], ["H", "4g", 0.2728, 0.1214, 0.8799], ["H", "4g", 0.3377, 0.2674, 0.2253], ["H", "4g", 0.5006, 0.455, 0.15], ["O", "4g", 0.2621, 0.2282, 0.784], ["Cl", "4g", 0.3217, 0.3991, 0.0397]], "relaxed_in": "r²SCAN+rVV10", "starting_structure": "a measured one from the Crystallography Open Database"}, "ground_state": {"method": "r²SCAN+rVV10", "program": "our DFT code", "energy_above_hull_meV_per_atom": 269, "magnetic_order": "none"}, "notes_on_the_results": {"notes": ["The remaining notes are on the crystal's structure and ground state.", "Its volume ends 5% smaller than in the measured structure from which it began. The calculation leaves out thermal and zero-point expansion."]}, "run_times": {"this_property": ["Our DFT code, r²SCAN+rVV10 single point with Bader charges (52 atoms, 70 k-points): 27 s on 16 vCPUs (AMD EPYC)."]}}